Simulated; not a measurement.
{"formula": "Y2Au4Zn", "space_group": "C2/m", "property": "Mössbauer parameters", "of": {"nucleus": "197Au"}, "method": {"name": "r²SCAN", "program": "dft", "known_error": "Those of linear gold(I) were 11 to 38% too small, and those of square-planar gold(III) up to 1.9 mm/s off, most of all where the measured one is near zero."}, "notes": ["Spin–orbit coupling is left out, which can move the gradients at and beside Au. In our tests it moved some heavy elements' by next to nothing, and Bi's in Bi₂Se₃ by over half.", "The line was fitted to shifts from −1.47 to +2.45 mm/s, so one outside that range may be further off."], "values": {"sites": {"Au1": {"isomer_shift_mm_per_s": null, "quadrupole_splitting_mm_per_s": 1.41, "Vzz_1e21_V_per_m2": 12.6, "asymmetry": 0.58, "Vzz_axis": "along a"}, "Au2": {"isomer_shift_mm_per_s": null, "quadrupole_splitting_mm_per_s": -1.11, "Vzz_1e21_V_per_m2": -9.86, "asymmetry": 0.63, "Vzz_axis": "at 18° to its shortest bond (to Au)"}}}, "structure": {"cell": {"a": 8.635, "b": 5.078, "c": 7.795, "beta": 122.19}, "sites": [["Y", "4i", 0.4359, 0, 0.2165], ["Au", "4i", 0.1776, 0, 0.3838], ["Au", "4i", 0.2189, 0, 0.7686], ["Zn", "2a", 0, 0, 0]], "relaxed_in": "r²SCAN", "starting_structure": "a calculated one from the Alexandria database"}, "ground_state": {"method": "r²SCAN", "program": "dft", "energy_above_hull_meV_per_atom": 88, "magnetic_order": "none"}, "notes_on_the_results": {"notes": ["The parameters are for atoms at rest. Velocities are for the γ ray of 77.3 keV. The splitting has the sign of eQVzz, for the ground level's tabulated quadrupole moment Q of +547 mb (Stone, IAEA, INDC(NDS)-0833, 2021). A site's number counts its element's sites in the structure's order.", "At Au1 the isomer shift comes out as +3.63 mm/s.", "At Au2 the isomer shift comes out as +5.66 mm/s.", "By Löwdin's projections in the DFT code, Au1's d orbitals hold 9.68 electrons, and dxy + dx²−y² − (dxz + dyz)/2 − dz² is −0.01, with z along the axis of Vzz; Au2's d orbitals hold 9.63 electrons, and dxy + dx²−y² − (dxz + dyz)/2 − dz² is +0.01, with z along the axis of Vzz. These counts move charge from anions to cations, so they compare only between sites with like neighbours, and to about 0.03 electron. A positive imbalance makes Vzz more positive, but uneven p orbitals, which aren't counted, often outweigh it.", "The isomer shift is against a source in Pt, from the density at the nucleus by a straight line that is fitted to the measured shifts of 12 sites. It misses those by nearly a fifth of their range, so the shift isn't given as a value."]}, "run_times": {"this_property": ["r²SCAN single point with electric field gradients (7 atoms, 2,816 k-points): 1.7 min on 16 vCPUs (Intel Xeon).", "r²SCAN single point with electric field gradients on a coarser k-mesh as a check (7 atoms, 1,352 k-points): 88 s on 4 vCPUs (Intel Xeon).", "r²SCAN single point (7 atoms, 700 k-points): 17 s on 16 vCPUs (AMD EPYC).", "Together these used 37 vCPU-minutes."]}}